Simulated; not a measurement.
{"formula": "La3Cu2Sn4", "space_group": "C2/m", "property": "orbital make-up of the electronic states", "method": {"name": "r²SCAN, with Löwdin's projections of the states", "program": "our DFT code", "known_error": "In our tests on 61 crystals, our DFT code and VASP agreed within 0.05 eV on a centre and 1 point on a share nine times in ten, but another choice of orbitals often changes a share by 10 to 60% of itself, and typically moves a centre by 0.1 eV, or by 0.3 for an early metal's d and 0.7 for a metal's p."}, "notes": ["Our DFT code projects the states on free atoms' orbitals, made orthogonal by Löwdin's method, and our own script averages over energy, so counts and shares are approximate.", "A shell's centre is the mean energy of the middle 80% of its filled states, over all its element's atoms, and its marks are the means around their 10% and 90% points. Its count includes its share of the bonds, so a formally empty shell has one too.", "Energies are from the Fermi level, and states are counted down to −12 eV, or −17 for La 5d, Sn 5s and Sn 5p. A shell may have gaps between its marks, so its centre is a mean and needn't be a level. Weight in a distant band can pull a mark far out, and the centre too.", "Densities of states are of both spins, and are converged to about 5%, except beside narrow peaks and in dips. Those at the Fermi level are averaged over about 0.1 eV, so beside a steep edge they take in its tail.", "The rest of the states lies in shells that aren't named, such as most elements' outer s, or in no orbital, as between the atoms. Most metals' empty p shells aren't projected on, so their neighbours' counts and shares take in part of that weight.", "The d shell of La is wide enough to take in part of the neighbours' states, so its weight in the filled states and at the Fermi level can be too high.", "The f shell of La is empty in the free atom, so its count is mixed in from other states, and its weight in the filled states and at the Fermi level depends much on the projection.", "These states are calculated without spin–orbit coupling, which would split Sn 5p."], "values": {"filled_shells": {"La 5d": {"electrons_per_atom": 2.1, "centre_eV": -2.01, "lower_mark_eV": -6.5, "upper_mark_eV": -0.3}, "La 4f": {"electrons_per_atom": 0.1, "centre_eV": -1.63, "lower_mark_eV": -4.6, "upper_mark_eV": -0.4}, "Cu 3d": {"electrons_per_atom": 9.7, "centre_eV": -3.2, "lower_mark_eV": -3.7, "upper_mark_eV": -2.5}, "Sn 5s": {"electrons_per_atom": 1.3, "centre_eV": -7.68, "lower_mark_eV": -9.2, "upper_mark_eV": -4.1}, "Sn 5p": {"electrons_per_atom": 3.0, "centre_eV": -2.4, "lower_mark_eV": -5.3, "upper_mark_eV": -0.8}}, "states_at_the_fermi_level_per_eV_per_atom": 0.47, "mean_states_per_eV_per_atom_in_ranges_from_the_fermi_level": {"−1.5 to 0 eV": 0.63, "−0.3 to 0 eV": 0.36, "0 to 0.3 eV": 0.46, "0 to 1.5 eV": 0.62}, "shares_at_the_fermi_level_percent": {"La 5d": 69, "Sn 5p": 15, "Cu 3d": 4, "La 4f": 4, "Sn 5s": 2, "the rest": 7}, "states_at_the_fermi_level_per_eV_per_atom_of_its_element": {"La 5d": 0.98, "La 4f": 0.054, "Cu 3d": 0.081, "Sn 5s": 0.016, "Sn 5p": 0.16}}, "structure": {"cell": {"a": 11.923, "b": 4.586, "c": 8.995, "beta": 101.89}, "sites": [["La", "2a", 0, 0, 0], ["La", "4i", 0.3422, 0, 0.3342], ["Cu", "4i", 0.3959, 0, 0.7154], ["Sn", "4i", 0.068, 0, 0.3845], ["Sn", "4i", 0.2879, 0, 0.9292]], "relaxed_in": "r²SCAN", "starting_structure": "a calculated one from the Alexandria database"}, "ground_state": {"method": "r²SCAN", "program": "our DFT code", "energy_above_hull_meV_per_atom": 0, "magnetic_order": "none"}, "notes_on_the_results": {"notes": ["Within 1.5 eV of the Fermi level the density of states, per eV and atom and averaged over about 0.1 eV, is highest (1.53) at the upper end of that range. Within 1.5 eV of the Fermi level it is lowest (0.24) at +0.80 eV."]}, "run_times": {"this_property": ["Our DFT code, r²SCAN single point with density of states (9 atoms, 256 k-points, 1,800-point k-mesh for the density of states): 60 s on 16 vCPUs (AMD EPYC)."]}}